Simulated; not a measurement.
{"formula": "Y2TiIr3Si4", "space_group": "P-4m2", "property": "orbital make-up of the electronic states", "method": {"name": "r²SCAN, with Löwdin's projections of the states", "program": "our DFT code", "known_error": "In our tests on 61 crystals, our DFT code and VASP agreed within 0.05 eV on a centre and 1 point on a share nine times in ten, but another choice of orbitals often changes a share by 10 to 60% of itself, and typically moves a centre by 0.1 eV, or by 0.3 for an early metal's d and 0.7 for a metal's p."}, "notes": ["Our DFT code projects the states on free atoms' orbitals, made orthogonal by Löwdin's method, and our own script averages over energy, so counts and shares are approximate.", "A shell's centre is the mean energy of the middle 80% of its filled states, over all its element's atoms, and its marks are the means around their 10% and 90% points. Its count includes its share of the bonds, so a formally empty shell has one too.", "Energies are from the Fermi level, and states are counted down to −12 eV, or −17 for Y 4d, Ti 3d and Si 3p. A shell may have gaps between its marks, so its centre is a mean and needn't be a level. Weight in a distant band can pull a mark far out, and the centre too.", "Densities of states are of both spins, and are converged to about 5%, except beside narrow peaks and in dips. Those at the Fermi level are averaged over about 0.1 eV, so beside a steep edge they take in its tail.", "The rest of the states lies in shells that aren't named, such as most elements' outer s, or in no orbital, as between the atoms. Most metals' empty p shells aren't projected on, so their neighbours' counts and shares take in part of that weight.", "The d shell of Y is wide enough to take in part of the neighbours' states, so its weight in the filled states and at the Fermi level can be too high.", "These states are calculated without spin–orbit coupling, which would split Ir 5d."], "structure": {"cell": {"a": 4.044, "c": 10.432}, "sites": [["Y", "2g", 0, 0.5, 0.2549], ["Ti", "1a", 0, 0, 0], ["Ir", "1b", 0.5, 0.5, 0], ["Ir", "2g", 0, 0.5, 0.6236], ["Si", "1c", 0.5, 0.5, 0.5], ["Si", "1d", 0, 0, 0.5], ["Si", "2g", 0, 0.5, 0.8535]], "relaxed_in": "r²SCAN", "starting_structure": "a calculated one from the Alexandria database"}, "values": {"filled_shells": {"Y 4d": {"electrons_per_atom": 2.1, "centre_eV": -2.83, "lower_mark_eV": -7.7, "upper_mark_eV": -0.4}, "Ti 3d": {"electrons_per_atom": 2.9, "centre_eV": -1.91, "lower_mark_eV": -5.3, "upper_mark_eV": -0.3}, "Ir 5d": {"electrons_per_atom": 8.1, "centre_eV": -3.4, "lower_mark_eV": -5.8, "upper_mark_eV": -1.3}, "Si 3p": {"electrons_per_atom": 2.9, "centre_eV": -3.84, "lower_mark_eV": -6.9, "upper_mark_eV": -0.8}}, "states_at_the_fermi_level_per_eV_per_atom": 0.64, "mean_states_per_eV_per_atom_in_ranges_from_the_fermi_level": {"−1.5 to 0 eV": 0.59, "−0.3 to 0 eV": 0.61, "0 to 0.3 eV": 0.53, "0 to 1.5 eV": 0.57}, "shares_at_the_fermi_level_percent": {"Ir 5d": 25, "Si 3p": 23, "Ti 3d": 21, "Y 4d": 20, "the rest": 11}, "states_at_the_fermi_level_per_eV_per_atom_of_its_element": {"Y 4d": 0.64, "Ti 3d": 1.32, "Ir 5d": 0.53, "Si 3p": 0.36}}, "ground_state": {"method": "r²SCAN", "program": "our DFT code", "energy_above_hull_meV_per_atom": 69, "magnetic_order": "none"}, "notes_on_the_results": {"notes": ["Within 1.5 eV of the Fermi level the density of states, per eV and atom and averaged over about 0.1 eV, is highest (0.90) at +1.40 eV. Within 1.5 eV of the Fermi level it is lowest (0.30) at +0.65 eV."]}, "run_times": {"this_property": ["Our DFT code, r²SCAN single point with density of states (10 atoms, 324 k-points, 1,792-point k-mesh for the density of states): 22 s on 16 vCPUs (AMD EPYC)."]}}